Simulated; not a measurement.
{"material": "Sc(0001) on BeO(10−10) (wurtzite structure)", "family": "metal films on ceramics with which they would react", "design": {"metal": "Sc(0001)", "substrate": "BeO(10-10)"}, "interface": "Sc(0001) on BeO(10−10) (wurtzite structure)", "metal_structure": "hcp", "model": "A clean film on a clean face, at 0 K. It is strained to a common cell with at least six of its atoms to a layer, and never to a smaller one or a multiple of that, even where the two lattices match, so it usually meets the face at many different sites. The work of adhesion is the work to part them, or twice the metal's surface energy if that is less. The contact angle follows from it by the Young–Dupré equation.", "method": "r²SCAN+rVV10 with PAW at 450 eV, in the DFT code. The learned potential PET-MAD searched for the face's reconstruction and the film's placing, and DFT relaxed the lowest that it found, with the ceramic's lower half held and the film's outer layers rigid. There is no dipole correction. Each material's crystal and surface energy, and an insulator's band edges, were calculated once beforehand, and aren't among this design's timed runs.", "check_against_measurements": {"summary": "This method failed its check. On 45 pairs that would react, changes in the work of adhesion were 1.3 J/m² from those of liquid drops, mostly read at second hand, where 0.45 was allowed and predicting none gives 0.94. Under half of the large changes had the right sign. The drops' works were divided by 0.78, for temperature. A real drop lies on the products of its reaction, while this film lies on the unreacted crystal. The angle was not scored, and the height and any barrier are unchecked.", "properties": {}}, "known_limit": "The work to part is the strained film's, while the metal's surface energy is the unstrained one. The contact angle, the cap on the work of adhesion and any interface energy therefore mix the two, and may be biased where the strain changes the film's area by over 5%, as it does in this cell. The size of that bias wasn't calculated.", "work_of_adhesion_J_per_m2": 1.07, "work_to_part_J_per_m2": 1.07, "work_to_part_before_sides_relax_J_per_m2": 1.8, "work_to_part_by_PET_MAD_J_per_m2": 0.95, "given_back_as_sides_relax_J_per_m2": {"film": 0.13, "ceramic": 0.6}, "contact_angle_degrees": 106, "metal_surface_energy_J_per_m2": 1.5, "ceramic_surface_energy_mean_of_both_faces_J_per_m2": 1.71, "first_layer_above_highest_ceramic_atom_angstrom": 2.21, "first_layer_to_nearest_ceramic_atom": {"Sc–Be": {"least_angstrom": 2.64, "mean_angstrom": 2.86, "film_atoms": 7, "film_atoms_near_the_least": 7, "near_means_within_angstrom": 0.35}, "Sc–O": {"least_angstrom": 2.18, "mean_angstrom": 2.65, "film_atoms": 7, "film_atoms_near_the_least": 4, "near_means_within_angstrom": 0.35}}, "in_the_top_angstrom_of_a_cell_of_the_bare_face": "2 O and 2 Be", "area_angstrom2": 70.3, "film_principal_strains": [0.0599, -0.0064], "angle_as_laid_between_film_shortest_in_plane_bond_and_face_shortest_repeat_degrees": 10.2, "k_mesh": [3, 3, 1], "electron_barrier_with_HSE06_edges_eV": 4.23, "ceramic_HSE06_gap_on_its_mesh_eV": 9.63, "barrier_range_over_the_middle_atoms_eV": 0.56, "barrier_definition": "The bulk's HSE06 conduction edge, lined up on the electrostatic potential at the slab's middle atoms, less the slab's r²SCAN+rVV10 Fermi level. The range is the span of those atoms' line-ups. That span is between single sites of a thin, relaxed slab, and isn't the mean's error. In 173 test designs the innermost atoms alone moved the mean by at most about 0.25 eV.", "bulk_HSE06_and_r2SCAN_edges_seconds_on_16_CPUs": 11, "structure_relaxed_by_PET_MAD": {"cell_angstrom": [[0.0, 8.725, 0.0], [-8.06, -4.362, 0.0], [0.0, 0.0, 28.71]], "elements": ["Be", "Be", "Be", "Be", "Be", "Be", "O", "O", "O", "O", "O", "O", "Be", "Be", "Be", "Be", "Be", "Be", "O", "O", "O", "O", "O", "O", "Be", "Be", "Be", "Be", "Be", "Be", "O", "O", "O", "O", "O", "O", "Be", "Be", "Be", "Be", "Be", "Be", "O", "O", "O", "O", "O", "O", "Be", "Be", "Be", "Be", "Be", "Be", "O", "O", "O", "O", "O", "O", "Be", "Be", "Be", "Be", "Be", "Be", "O", "O", "O", "O", "O", "O", "Be", "Be", "Be", "Be", "Be", "Be", "O", "O", "O", "O", "O", "O", "Be", "Be", "Be", "Be", "Be", "Be", "O", "O", "O", "O", "O", "O", "Sc", "Sc", "Sc", "Sc", "Sc", "Sc", "Sc", "Sc", "Sc", "Sc", "Sc", "Sc", "Sc", "Sc", "Sc", "Sc", "Sc", "Sc", "Sc", "Sc", "Sc", "Sc", "Sc", "Sc", "Sc", "Sc", "Sc", "Sc"], "positions_angstrom": [[-2.687, -0.842, 5.75], [-2.687, 3.52, 5.75], [-0.0, 7.883, 5.75], [-0.0, 3.52, 5.75], [-5.374, 3.52, 5.75], [-5.374, -0.842, 5.75], [-2.688, 2.053, 5.5], [-2.688, 6.415, 5.5], [-0.001, 2.053, 5.5], [-0.001, 6.415, 5.5], [-5.374, -2.309, 5.5], [-5.374, 2.053, 5.5], [-4.031, 1.495, 6.079], [-4.031, 5.857, 6.079], [-1.344, 1.495, 6.079], [-1.344, 5.857, 6.079], [-6.717, -2.868, 6.079], [-6.717, 1.495, 6.079], [-4.031, 4.211, 6.15], [-4.031, -0.152, 6.15], [-1.344, 4.211, 6.15], [-1.344, -0.152, 6.15], [-6.718, -0.152, 6.15], [-6.718, 4.211, 6.15], [-4.03, 0.046, 7.84], [-4.03, 4.408, 7.84], [-1.344, 0.046, 7.84], [-1.344, 4.408, 7.84], [-6.717, 4.408, 7.84], [-6.717, 0.046, 7.84], [-4.03, 1.653, 7.819], [-4.03, 6.016, 7.819], [-1.344, 1.653, 7.819], [-1.344, 6.016, 7.819], [-6.717, -2.709, 7.819], [-6.717, 1.653, 7.819], [-2.687, 2.186, 8.544], [-2.687, 6.549, 8.544], [-0.0, 2.186, 8.544], [-0.0, 6.549, 8.544], [-5.373, -2.176, 8.544], [-5.373, 2.186, 8.544], [-2.687, 3.834, 8.544], [-2.687, -0.528, 8.544], [-0.0, 3.834, 8.544], [-0.0, 8.196, 8.544], [-5.373, -0.528, 8.544], [-5.373, 3.834, 8.544], [-2.692, 0.005, 10.112], [-2.699, 4.372, 10.112], [0.005, -0.007, 10.109], [-0.004, 4.388, 10.096], [-5.365, 4.36, 10.129], [-5.368, 0.02, 10.113], [-2.704, 1.639, 10.141], [-2.684, 6.004, 10.137], [-0.002, 1.636, 10.138], [0.012, 6.015, 10.158], [-5.366, -2.725, 10.133], [-5.375, 1.649, 10.177], [-4.033, 2.188, 10.88], [-4.02, -2.167, 10.829], [-1.367, 2.208, 10.777], [-1.342, 6.553, 10.838], [-6.705, -2.137, 10.768], [-6.712, 2.199, 10.881], [-4.027, 3.817, 10.91], [-4.029, -0.534, 10.874], [-1.347, 3.827, 10.837], [-1.337, -0.527, 10.872], [-6.725, -0.519, 10.84], [-6.712, 3.83, 10.917], [-4.031, -0.713, 12.522], [-4.004, 3.667, 12.583], [-1.326, -0.718, 12.512], [-1.362, 3.67, 12.463], [-6.68, 3.684, 12.586], [-6.761, -0.671, 12.47], [-4.008, 2.012, 12.618], [-4.032, 6.374, 12.499], [-1.361, 2.003, 12.449], [-1.33, 6.388, 12.495], [-6.737, -2.332, 12.43], [-6.706, 2.057, 12.644], [-2.638, 1.374, 13.17], [-2.673, 5.793, 13.198], [-8.069, -3.024, 12.738], [-8.08, 1.419, 13.202], [-5.41, 5.828, 13.06], [-5.354, 1.416, 13.303], [-2.646, 4.22, 13.256], [-2.661, -0.202, 13.252], [-0.049, 4.203, 13.2], [0.012, 8.637, 13.271], [-5.412, -0.182, 13.203], [-5.342, 4.289, 13.301], [-10.325, 3.268, 15.379], [-4.524, 4.987, 15.45], [-8.077, 5.646, 15.682], [-3.564, 10.641, 15.875], [-5.757, 8.289, 15.323], [-9.267, 8.772, 15.259], [-6.889, 2.616, 15.562], [-8.546, 3.739, 18.05], [-10.78, 1.203, 17.983], [-6.214, 6.222, 17.995], [-9.657, 6.87, 18.071], [-3.926, 8.663, 18.058], [-7.38, 9.334, 17.971], [-5.119, 3.136, 18.102], [-10.412, 3.152, 20.618], [-4.655, 5.021, 20.618], [-8.109, 5.645, 20.618], [-3.503, 10.63, 20.618], [-5.806, 8.137, 20.618], [-9.26, 8.761, 20.618], [-6.958, 2.528, 20.618], [-8.493, 3.775, 23.21], [-10.796, 1.282, 23.21], [-6.19, 6.268, 23.21], [-9.644, 6.891, 23.21], [-3.887, 8.761, 23.21], [-7.342, 9.384, 23.21], [-5.039, 3.152, 23.21]]}, "structure_relaxed_by_DFT": {"cell_angstrom": [[0.0, 8.725, 0.0], [-8.06, -4.362, 0.0], [0.0, 0.0, 28.71]], "elements": ["Be", "Be", "Be", "Be", "Be", "Be", "O", "O", "O", "O", "O", "O", "Be", "Be", "Be", "Be", "Be", "Be", "O", "O", "O", "O", "O", "O", "Be", "Be", "Be", "Be", "Be", "Be", "O", "O", "O", "O", "O", "O", "Be", "Be", "Be", "Be", "Be", "Be", "O", "O", "O", "O", "O", "O", "Be", "Be", "Be", "Be", "Be", "Be", "O", "O", "O", "O", "O", "O", "Be", "Be", "Be", "Be", "Be", "Be", "O", "O", "O", "O", "O", "O", "Be", "Be", "Be", "Be", "Be", "Be", "O", "O", "O", "O", "O", "O", "Be", "Be", "Be", "Be", "Be", "Be", "O", "O", "O", "O", "O", "O", "Sc", "Sc", "Sc", "Sc", "Sc", "Sc", "Sc", "Sc", "Sc", "Sc", "Sc", "Sc", "Sc", "Sc", "Sc", "Sc", "Sc", "Sc", "Sc", "Sc", "Sc", "Sc", "Sc", "Sc", "Sc", "Sc", "Sc", "Sc"], "positions_angstrom": [[-2.687, -0.842, 5.75], [-2.687, 3.52, 5.75], [-0.0, 7.883, 5.75], [-0.0, 3.52, 5.75], [-5.374, 3.52, 5.75], [-5.374, -0.842, 5.75], [-2.688, 2.053, 5.5], [-2.688, 6.415, 5.5], [-0.001, 2.053, 5.5], [-0.001, 6.415, 5.5], [-5.374, -2.309, 5.5], [-5.374, 2.053, 5.5], [-4.031, 1.495, 6.079], [-4.031, 5.857, 6.079], [-1.344, 1.495, 6.079], [-1.344, 5.857, 6.079], [-6.717, -2.868, 6.079], [-6.717, 1.495, 6.079], [-4.031, 4.211, 6.15], [-4.031, -0.152, 6.15], [-1.344, 4.211, 6.15], [-1.344, -0.152, 6.15], [-6.718, -0.152, 6.15], [-6.718, 4.211, 6.15], [-4.03, 0.046, 7.84], [-4.03, 4.408, 7.84], [-1.344, 0.046, 7.84], [-1.344, 4.408, 7.84], [-6.717, 4.408, 7.84], [-6.717, 0.046, 7.84], [-4.03, 1.653, 7.819], [-4.03, 6.016, 7.819], [-1.344, 1.653, 7.819], [-1.344, 6.016, 7.819], [-6.717, -2.709, 7.819], [-6.717, 1.653, 7.819], [-2.687, 2.186, 8.544], [-2.687, 6.549, 8.544], [-0.0, 2.186, 8.544], [-0.0, 6.549, 8.544], [-5.373, -2.176, 8.544], [-5.373, 2.186, 8.544], [-2.687, 3.834, 8.544], [-2.687, -0.528, 8.544], [-0.0, 3.834, 8.544], [-0.0, 8.196, 8.544], [-5.373, -0.528, 8.544], [-5.373, 3.834, 8.544], [-2.687, 0.014, 10.133], [-2.7, 4.374, 10.132], [0.013, 0.002, 10.134], [-0.002, 4.392, 10.12], [-5.369, 4.364, 10.154], [-5.369, 0.029, 10.137], [-2.702, 1.648, 10.118], [-2.69, 6.013, 10.12], [0.002, 1.648, 10.11], [0.011, 6.023, 10.132], [-5.368, -2.712, 10.121], [-5.372, 1.658, 10.151], [-4.029, 2.178, 10.894], [-4.025, -2.16, 10.839], [-1.361, 2.193, 10.794], [-1.34, 6.557, 10.833], [-6.713, -2.141, 10.794], [-6.709, 2.197, 10.896], [-4.027, 3.826, 10.898], [-4.029, -0.518, 10.869], [-1.349, 3.835, 10.824], [-1.338, -0.518, 10.852], [-6.722, -0.506, 10.842], [-6.708, 3.84, 10.899], [-4.03, -0.684, 12.544], [-4.004, 3.659, 12.583], [-1.318, -0.701, 12.514], [-1.359, 3.662, 12.46], [-6.694, 3.681, 12.614], [-6.756, -0.655, 12.505], [-4.003, 2.008, 12.579], [-4.031, 6.387, 12.484], [-1.36, 2.004, 12.42], [-1.339, 6.385, 12.455], [-6.743, -2.322, 12.422], [-6.702, 2.04, 12.578], [-2.624, 1.396, 13.223], [-2.675, 5.79, 13.132], [-8.076, -2.981, 12.874], [-8.081, 1.436, 13.204], [-5.415, 5.855, 13.062], [-5.356, 1.442, 13.327], [-2.649, 4.226, 13.231], [-2.662, -0.2, 13.242], [-0.056, 4.205, 13.184], [0.004, 8.626, 13.222], [-5.401, -0.171, 13.224], [-5.334, 4.297, 13.281], [-10.311, 3.361, 15.324], [-4.689, 4.749, 15.344], [-8.072, 5.654, 15.8], [-3.598, 10.569, 15.961], [-5.678, 8.164, 15.356], [-9.291, 8.688, 15.179], [-7.045, 2.422, 15.784], [-8.613, 3.642, 18.094], [-10.837, 1.101, 17.87], [-6.187, 6.074, 18.049], [-9.702, 6.782, 18.163], [-3.955, 8.562, 18.089], [-7.43, 9.138, 18.002], [-5.169, 3.016, 18.175], [-10.426, 3.08, 20.627], [-4.669, 4.95, 20.627], [-8.124, 5.573, 20.627], [-3.518, 10.558, 20.627], [-5.821, 8.066, 20.627], [-9.275, 8.689, 20.627], [-6.972, 2.457, 20.627], [-8.507, 3.703, 23.22], [-10.81, 1.21, 23.22], [-6.205, 6.196, 23.22], [-9.659, 6.819, 23.22], [-3.902, 8.689, 23.22], [-7.356, 9.312, 23.22], [-5.053, 3.08, 23.22]]}, "notes_on_the_results": {"warnings": ["By PET-MAD's energies of known phases, these two would react, by 0.27 eV an atom. This is their contact before any new phase has grown."]}, "run_times": ["search of a film's placings with PET-MAD (124 atoms): 98 s on 16 vCPUs (AMD EPYC).", "r²SCAN+rVV10 relaxation of a slab, 5 runs (28 to 124 atoms): 43 to 463 s each on 16 vCPUs (AMD EPYC, Intel Xeon).", "r²SCAN+rVV10 levels of a slab (124 atoms): 102 s on 16 vCPUs (Intel Xeon)."]}